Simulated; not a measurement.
{"formula": "BaAlNbO5", "space_group": "C2/c", "property": "point defect", "of": {"defect": "N on O's site", "site": ["O", "4e", 0, 0.0556, 0.25]}, "method": {"name": "DD-RSH-CAM supercell at one k-point, with the atoms held where r²SCAN left them after a search in PBEsol, and corrected for its size", "program": "VASP 6.6.1, with our DFT code for the band gap and the permittivities, and pydefect 0.10.1 for the correction", "known_error": "Four deep acceptors' levels were 0.4 to 1.2 eV deeper than measured."}, "notes": ["VASP then ran DD-RSH-CAM on six of the defect's structures and on the perfect cell, with the atoms held. Those are the states that were stable in r²SCAN or might become so, and the hybrid hasn't tested any other charge. The valence-band top is the perfect cell's highest level, moved by r²SCAN's step from its k-point to the true top, and the gap of 5.9 eV is DD-RSH-CAM's by our DFT code. DD-RSH-CAM's share of exact exchange falls from 100% at short range to 24% at long range, which is the inverse of the crystal's electronic permittivity, and is half way between at 0.4 Å. Where a band edge is made of d levels whose shell isn't full, DD-RSH-CAM's gap can be far too wide: by 1 to 3 eV in the monoxides from MnO to NiO (Liu et al., 2020, J. Phys.: Condens. Matter 32, 015502). In our tests it is 0.7 eV too wide in TiO₂, whose shell is empty, and in LiCoO₂, whose cobalt has no moment, it is 6.5 eV where HSE06 gives 4.2.", "Each charge's spin was chosen at a k-point that splits degenerate levels, and in PBEsol unless another came close there, so a higher one may be the true one. Only the nearest neighbours are listed, so longer bonds may be left out.", "The remaining notes are on the crystal's structure and ground state.", "In a wide-gap oxide of Ti, V, Nb, Ta, Mo or W, the gap in r²SCAN is typically 0 to 15% below the measured edge of absorption, by our tests."], "caution": "Some of these results are doubtful; see the notes after them.", "values": {"host_band_gap_eV": 5.88, "stable_charges": null, "transition_levels": [{"charges": "+3/+2", "above_valence_band_eV": 2.65, "below_conduction_band_eV": 3.23}, {"charges": "+2/-1", "above_valence_band_eV": null, "below_conduction_band_eV": null}]}, "structure": {"cell": {"a": 7.042, "b": 9.358, "c": 7.524, "beta": 114.39}, "sites": [["Ba", "4e", 0, 0.3321, 0.25], ["Al", "4e", 0, 0.6898, 0.25], ["Nb", "4a", 0, 0, 0], ["O", "4e", 0, 0.0556, 0.25], ["O", "8f", 0.0856, 0.1989, 0.605], ["O", "8f", 0.204, 0.4281, 0.8987]], "relaxed_in": "r²SCAN", "starting_structure": "a guess, made by putting other elements into a known structure and scaling its cell"}, "ground_state": {"method": "r²SCAN", "program": "our DFT code", "energy_above_hull_meV_per_atom": 56, "magnetic_order": "none"}, "notes_on_the_results": {"notes": ["Charges from +3 to −1 were calculated, in a supercell of 80 atoms whose images lie 10.6 Å apart. There, at one mean-value k-point, away from Γ, VASP relaxed 18 defect structures with PBEsol, and then, with r²SCAN, the best at each charge that the defect held. A relaxation stops, often at its first step in the second functional, once it is predicted to gain under 4 meV more in the first or 8 meV in the second, and that gain is counted. One that runs out of steps may have up to 50 meV left. The size correction (after Kumagai and Oba) uses a static permittivity of 13 to 146 by axis. Of three sites it is on the one that is lowest at a charge of −1, by 0.17 and 0.19 eV in PBEsol. Its other charges were started only there, and on another site its levels may differ.", "The study in r²SCAN has these doubts. The closed shell at a charge of +1 came out unstable beside a stable open one, from whose structure it wasn't started. So a lower form or spin of it may have been missed, and its energy and levels aren't settled. That charge may be the lowest in mid-gap, so the energy there isn't settled. The hybrid ran only on its structures, so a level beside a charge of +1 isn't settled here either.", "As the Fermi level rises through the gap, the defect's charge seems to go from +3 to +2, then −1. (+3/+2) lies 2.65 eV above the valence-band top and 3.23 eV below the conduction-band bottom. (+2/−1) isn't settled, and came out 3.19 eV above the valence-band top and 2.69 eV below the conduction-band bottom. It takes more than one electron at once (negative U), and there the charge +1 lies 0.58 eV higher and 0 lies 0.52 eV higher.", "Counting from the valence-band top, the study from r²SCAN's energies, in HSE06's gap of 4.5 eV, has (+3/+2) at 1.55 eV; (+2/−1) at 2.09 eV. That puts (+3/+2) 2.93 eV and (+2/−1) 2.39 eV below HSE06's conduction-band bottom. Not all of that study's levels are settled.", "At a charge of −1, it has 2 Nb at 1.89 Å and 1 Ba at 2.58 Å, where O had 2 Nb at 1.95 Å and 1 Ba at 2.59 Å. At a charge of +2, with one unpaired electron and 87% of the atoms' spin on one N and one O, it has 1 O at 1.33 Å, 1 Nb at 2.08 Å and 1 Ba at 2.67 Å, where O had 2 Nb at 1.95 Å and 1 Ba at 2.59 Å (of which 1 Nb is now 2.21 Å away), and lies 0.5 Å off the site, and one O atom has moved 1.1 Å towards the defect's site. At a charge of +3, with two unpaired electrons and 88% of the atoms' spin on one N and one O, it has 1 O at 1.25 Å and 1 Ba at 2.72 Å, where O had 2 Nb at 1.95 Å and 1 Ba at 2.59 Å (of which 2 Nb are now 2.25 to 2.41 Å away), and lies 0.8 Å off the site, and one Al atom has moved 1.1 Å away from the defect's site.", "At a charge of +3, DD-RSH-CAM leaves a force of 1.7 eV/Å, net of any in the perfect cell, on an atom, so that state might gain up to some tenths of an eV by relaxing."]}, "run_times": {"this_property": ["Our DFT code, r²SCAN DFPT permittivity and Born charges with their ground state (16 atoms, 45 k-points, further k-points of its own for the field's response): 21 s on 16 vCPUs (Intel Xeon).", "Our DFT code, RPA@r²SCAN dielectric matrix at one q-point with its ground state (16 atoms, 3 k-points, 942 empty bands, 150 eV screening cutoff): 17 s on 16 vCPUs (Intel Xeon).", "Our DFT code, DD-RSH-CAM single point (16 atoms, 24 k-points): 48 s on 16 vCPUs (Intel Xeon).", "Our DFT code, DD-RSH-CAM's screened stand-in single point with band energies (16 atoms, 24 k-points, bands at 5 k-points): 70 s on 16 vCPUs (Intel Xeon).", "Our DFT code, r²SCAN single point (16 atoms, 45 k-points): 12 s on 4 vCPUs (Intel Xeon).", "Our DFT code, HSE06 single point with band energies (16 atoms, 24 k-points, bands at 5 k-points): 64 s on 16 vCPUs (Intel Xeon).", "Our DFT code, r²SCAN single point with band energies (16 atoms, 84 k-points, bands at 4 k-points): 24 s on 4 vCPUs (Intel Xeon).", "Our DFT code, r²SCAN DFPT Γ-point phonons, permittivity and Born charges with their ground state (16 atoms, 45 k-points, further k-points of its own for the field's response): 67 s on 16 vCPUs (Intel Xeon).", "Our DFT code, r²SCAN DFPT Γ-point phonons with their ground state (16 atoms, 160 k-points): 63 s on 16 vCPUs (Intel Xeon).", "pydefect, finite-size charge corrections, 32 runs: 2 to 4 s each on 4 vCPUs, summing to 92 s.", "Its runs, timed or not, include those on the perfect crystal, and the semilocal search for the defect's structures."]}}